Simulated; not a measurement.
{"formula": "Y5PdAu4", "space_group": "P4/mmm", "property": "Bader charges", "method": {"name": "r²SCAN, with Bader's analysis of the density", "program": "our DFT code", "known_error": "In our tests on over 100 crystals, our DFT code's and VASP's mean charges of an element differed by 0.01 e in the median, and by about 0.3 e at most, in perchlorates, where our DFT code's match a calculation with all the electrons."}, "notes": ["A Bader charge is not an oxidation state: in a salt it's usually smaller, and in an alloy it also counts how the atoms share the space.", "Our own script averages the atoms' charges, and gives any maximum of the density on a bond between two like atoms of a non-metal or metalloid to those atoms.", "Electrons between the atoms, as in an electride, count as an atom's unless the density has a maximum there.", "The values leave out spin–orbit coupling."], "values": {"mean_charges_e": {"Y": 1.72, "Pd": -1.67, "Au": -1.73}, "mean_basin_volumes_Å3": {"Y": 15.6, "Pd": 28.1, "Au": 30.3}}, "structure": {"cell": {"a": 3.563, "c": 17.9}, "sites": [["Y", "1a", 0, 0, 0], ["Y", "2g", 0, 0, 0.2016], ["Y", "2g", 0, 0, 0.4035], ["Pd", "1d", 0.5, 0.5, 0.5], ["Au", "2h", 0.5, 0.5, 0.1008], ["Au", "2h", 0.5, 0.5, 0.3035]], "relaxed_in": "r²SCAN", "starting_structure": "a calculated one from the Alexandria database"}, "ground_state": {"method": "r²SCAN", "program": "our DFT code", "energy_above_hull_meV_per_atom": 45, "magnetic_order": "none"}, "run_times": {"this_property": ["Our DFT code, r²SCAN single point with Bader charges (10 atoms, 392 k-points): 34 s on 4 vCPUs (AMD EPYC)."]}}